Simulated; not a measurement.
{"formula": "C9H14Br5Cu2N", "space_group": "P-1", "property": "Bader charges", "method": {"name": "r²SCAN+rVV10, with Bader's analysis of the density", "program": "our DFT code", "known_error": "In our tests on over 100 crystals, our DFT code's and VASP's mean charges of an element differed by 0.01 e in the median, and by about 0.3 e at most, in perchlorates, where our DFT code's match a calculation with all the electrons."}, "notes": ["Sites are numbered by element in the order of the structure's list, and are given only where an element's atoms differ by 0.05 e or more.", "A Bader charge is not an oxidation state: in a salt it's usually smaller, and in an alloy it also counts how the atoms share the space.", "Our own script averages the atoms' charges, and gives any maximum of the density on a bond between two like atoms of a non-metal or metalloid to those atoms.", "The remaining notes are on the crystal's structure and ground state.", "r²SCAN binds monovalent Cu in halides too weakly against divalent Cu and the metal, by 0.3 to 0.5 eV for each Cu atom in our tests against measurement. So it makes the real CuCl, CuBr and CuI unstable, and halides with less Cu too stable.", "Without a U, the gap in r²SCAN+rVV10 of a compound with moments on an open d shell can be several times too narrow.", "r²SCAN+rVV10 can choose the wrong magnetic order, or give one to a crystal that really has none."], "values": {"mean_charges_e": {"N": -1.04, "H": 0.08, "Cu": 0.81, "C": 0.08, "Br": -0.49}, "charges_of_unlike_sites_e": {"H1": 0.09, "H2": 0.1, "H3": 0.09, "H4": 0.1, "H5": 0.09, "H6": 0.08, "H7": 0.08, "H8": 0.09, "H9": 0.08, "H10": 0.09, "H11": 0.08, "H12": 0.08, "H13": 0.08, "H14": 0.05, "C1": 0.21, "C2": 0.15, "C3": -0.02, "C4": -0.01, "C5": 0.23, "C6": 0.2, "C7": -0.02, "C8": -0.02, "C9": -0.04, "Br1": -0.46, "Br2": -0.57, "Br3": -0.43, "Br4": -0.52, "Br5": -0.45}, "mean_basin_volumes_Å3": {"N": 7.5, "H": 6.2, "Cu": 12.4, "C": 10.7, "Br": 34.4}}, "structure": {"cell": {"a": 6.332, "b": 11.656, "c": 12.135, "alpha": 108.37, "beta": 100.43, "gamma": 102.5}, "sites": [["N", "2i", 0.0232, 0.3676, 0.2142], ["H", "2i", 0.1005, 0.477, 0.1085], ["H", "2i", 0.1173, 0.4962, 0.8215], ["H", "2i", 0.1179, 0.1961, 0.3052], ["H", "2i", 0.144, 0.3091, 0.0001], ["H", "2i", 0.1413, 0.5425, 0.3612], ["H", "2i", 0.133, 0.7203, 0.6793], ["H", "2i", 0.1735, 0.637, 0.9495], ["H", "2i", 0.2456, 0.4194, 0.3867], ["H", "2i", 0.2371, 0.5986, 0.7063], ["H", "2i", 0.2576, 0.0196, 0.2132], ["H", "2i", 0.2882, 0.1351, 0.912], ["H", "2i", 0.3077, 0.7499, 0.8248], ["H", "2i", 0.3498, 0.4941, 0.2909], ["H", "2i", 0.3367, -0.0162, 0.0149], ["Cu", "2i", 0.1464, 0.8892, 0.4423], ["Cu", "2i", 0.459, 0.2574, 0.6658], ["C", "2i", 0.0467, 0.5678, 0.8692], ["C", "2i", 0.1129, 0.2616, 0.1566], ["C", "2i", 0.1506, 0.1824, 0.218], ["C", "2i", 0.1655, 0.2465, 0.0477], ["C", "2i", 0.1791, 0.6797, 0.746], ["C", "2i", 0.2047, 0.4636, 0.3222], ["C", "2i", 0.2328, 0.083, 0.1666], ["C", "2i", 0.2497, 0.147, 0.9977], ["C", "2i", 0.2798, 0.0643, 0.0559], ["Br", "2i", 0.138, 0.0259, 0.6416], ["Br", "2i", 0.1677, 0.3256, 0.5684], ["Br", "2i", 0.2087, 0.7922, 0.2484], ["Br", "2i", 0.4622, 0.3842, 0.8625], ["Br", "2i", 0.4665, 0.8361, 0.5296]], "relaxed_in": "r²SCAN+rVV10", "starting_structure": "a measured one from the Crystallography Open Database"}, "ground_state": {"method": "r²SCAN+rVV10", "program": "our DFT code", "energy_above_hull_meV_per_atom": 123, "magnetic_order": "antiferromagnetic"}, "notes_on_the_results": {"notes": ["The basins leave out 3% of the cell, where the density is under 0.001 electrons per bohr³.", "The remaining notes are on the crystal's structure and ground state.", "Its volume ends 5% smaller than in the measured structure from which it began. The calculation leaves out thermal and zero-point expansion."]}, "run_times": {"this_property": ["Our DFT code, r²SCAN+rVV10 single point with Bader charges (62 atoms, 54 k-points, spin-polarised): 3.6 min on 16 vCPUs (AMD EPYC)."]}}